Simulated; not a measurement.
{"formula": "GdCuAs2", "space_group": "P4/nmm", "property": "surface energy and work function", "of": {"face": "(1 0 0)", "termination": "GdCuAs2, with GdCuAs2 at 1.95 Å beneath it as cut"}, "method": {"name": "r²SCAN on a slab", "program": "dft", "known_error": "In our r²SCAN tests on four faces of Fe and Ni, work functions were 0.25 to 1.0 eV too low, and Fe's mean surface energy matched measurement; other magnets' are untested."}, "notes": ["The slab was started in the crystal's magnetic order, and no other was tried at the face.", "The surface stress is rough: in our test on one face of a metal, it went from 0.8 to 1.9 N/m with the mesh and the thickness.", "The moments are sizes, for each element's outermost atoms, however deep those lie. Each is within a sphere whose radius is about 0.4 of its atom's shortest bond, so a change in that bond at the face changes the value by that alone.", "The slab is bare and stoichiometric. A learned potential (PET-OMat, with Tb for Gd) chose its cut and starting positions, from which r²SCAN relaxed it. A reconstruction may have been missed, and no other thickness was tried.", "The remaining notes are on the crystal's structure and ground state.", "r²SCAN can choose the wrong magnetic order in a metal."], "structure": {"origin_choice": 2, "cell": {"a": 3.904, "c": 9.984}, "sites": [["Gd", "2c", 0.25, 0.25, 0.2632], ["Cu", "2a", 0.75, 0.25, 0], ["As", "2b", 0.75, 0.25, 0.5], ["As", "2c", 0.25, 0.25, 0.8455]], "relaxed_in": "r²SCAN", "starting_structure": "a calculated one from the Materials Project", "slab": {"atoms": 48, "thickness_A": 11.7, "surface_cell": {"a": 3.9, "b": 19.97, "gamma": 90.0}}}, "values": {"surface_energy_J_per_m2": 1.18, "work_function_eV": 3.93, "tensile_surface_stress_averaged_over_directions_N_per_m": 0.1, "outer_atoms_move_out_from_slab_middle_A": {"Gd": -0.18, "Cu": -0.36, "As": {"least": 0.01, "greatest": 0.23}}, "moment_within_spheres_of_topmost_atoms_μB": {"Gd": 7.05}, "their_moment_within_spheres_in_the_crystal_μB": {"Gd": 7.04}}, "ground_state": {"method": "r²SCAN", "program": "dft", "energy_above_hull_meV_per_atom": 0, "magnetic_order": "antiferromagnetic"}, "notes_on_the_results": {"notes": ["The cut breaks 15.4 Gd–As (2.97 to 3.07 Å), 5.1 As–As (2.76 Å), 5.1 Cu–As (2.49 Å), 5.1 Cu–Cu (2.76 Å) and 5.1 Gd–Cu (3.27 Å) bonds per nm², for the two new faces together."]}, "run_times": {"this_property": ["The learned potential PET-OMat, first guess at the structure, which DFT may not use (16 atoms): 9 s on 4 vCPUs (AMD EPYC).", "The learned potential PET-OMat, screening and relaxations of candidate slabs, 3 runs (at most 96 atoms): from 40 s (1 face) to 2.8 min (12 faces) on 16 vCPUs (Intel Xeon), summing to 4.4 min.", "r²SCAN relaxation in a fixed cell, 4 runs (spin-polarised, cell with vacuum): from 2.6 min (48 atoms, 20 k-points, 7 steps) to 3.4 min (64 atoms, 20 k-points, 5 steps) on 16 vCPUs (AMD EPYC), summing to 12 min.", "r²SCAN single point, 8 runs (spin-polarised): from 53 s (16 atoms, 714 k-points) to 6.5 min (16 atoms, 924 k-points) on 16 vCPUs (AMD EPYC), summing to 23 min.", "Together these used 11 vCPU-hours.", "These runs were for 4 cuts of its faces together."]}}